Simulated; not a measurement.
{"material": "amorphous Sc₀.₉Al₀.₁O₁.₅ on Ge", "family": "amorphous insulators on silicon, germanium and other cubic channels", "design": {"channel": "Ge", "host": "Sc", "guest": "Al", "share": 0.1, "nitrogen": 0}, "what": "one periodic stack of amorphous Sc₀.₉Al₀.₁O₁.₅ and Ge(001), with two interfaces", "formula": "Al5Sc47Ge88O94", "method": "A stack is periodic, with two abrupt interfaces on Ge(001), and has no native oxide, interlayer, hydrogen or fixed charge. The insulator has just enough extra anions to take the electrons of the faces' cut bonds. The insulator was melted and quenched between the faces by the learned potential PET-MAD, with every mass set to 25 u, under restraints that keep the channel whole, its back bonds free of anions, the anions apart and the film unpolarised. Then r²SCAN relaxed it for up to about eight steps at one k-point, with the channel's inner planes held, and lined up the two sides by the potentials at their atoms. The insulator's edges are medians over 6 cells of the glass alone, which PET-MAD quenched and r²SCAN relaxed. They are from PBE0 with 1/ε∞ of exact exchange, in one snapshot of PET-MAD's zero-point and 300 K vibrations. The channel's edges are HSE06's at r²SCAN's lattice, with the valence edge raised as spin–orbit coupling raises r²SCAN's. The code is our DFT code, but for the channel's lattice and spin–orbit shift and the glass's ε∞, which are VASP's.", "check_against_measurements": {"summary": "This method failed its check, against internal photoemission from one group on 12 channels and photoemission from seven groups on silicon. Between channels, a change in the insulator's conduction edge over the channel's valence edge was 0.68 eV off (root mean square), where 0.5 was allowed and predicting no change gives 0.70. A change of insulator was 0.69 eV off for electrons, against 0.64, and 0.87 for holes, against 0.92. Without silica, both were about twice as far off as predicting no change. Against internal photoemission, the conduction edges of insulators other than silica lay 0.5 eV too low on silicon, on average, and 0.5 eV too high on germanium. Barriers for holes were 0.7 eV too high on average, and Al₂O₃'s and HfO₂'s on silicon 0.9 to 2.3 eV too high. Nine of the alloy channels weren't compared, SiGe among them. The channel's gap, which the barrier for electrons subtracts, is unchecked, as are the density, the permittivity and the bonds.", "properties": {}}, "caveats": ["The potential feels no long-range field, and it sets where the ions near the interface end up, and so the interface's dipole. Melting eight pairs again in r²SCAN moved their mean barriers by up to 0.7 eV, and the standard errors leave that out.", "A stack has a gap if r²SCAN gives it over 0.3 eV at its one k-point. The others are averaged in, and the mean is unsound if they are the majority.", "By our own rule, a cell is partly crystallised if its cations' strongest Bragg peak is over half a perfect crystal's. Glassy ones have 0.15 to 0.4 of it, and some lie between.", "The hybrid's gaps of these glasses can miss those of real films by about 2 eV either way. Silica's is 9.9 eV against a measured 8.9 (Afanas'ev and Stesmans, 2000)."], "this_stack": {"electron_barrier_ev": 2.505, "hole_barrier_ev": 2.837, "r2scan_gap_at_one_k_point_ev": 0.413}, "mean_of_all_stacks": {"electron_barrier_ev": 2.699, "hole_barrier_ev": 2.643, "percent_with_a_gap": 100.0}, "partly_crystallised": false, "strongest_bragg_peak_of_the_cations": 0.181, "mean_atom_of_the_channel_faces": {"bonds_to_insulator_anions": 2.125, "bonds_to_insulator_cations": 0.0, "bonds_along_the_face": 0.125, "share_with_under_four_bonds": 0.0}, "largest_force_left_ev_angstrom": 0.28, "quench_ps": 14.4, "structure_from_learned_potential": {"lattice_angstrom": [[11.361, 0.0, 0.0], [0.0, 11.361, 0.0], [0.0, 0.0, 31.01]], "sites_fractional": [["Ge", 0.0299, 0.0434, 0.4542], ["Ge", 0.2033, 0.1969, 0.4566], ["Ge", 0.9914, 0.4452, 0.4664], ["Ge", 0.2456, 0.7801, 0.4601], ["Ge", 0.4931, 0.9704, 0.4768], ["Ge", 0.7579, 0.2484, 0.4639], ["Ge", 0.5253, 0.5245, 0.4589], ["Ge", 0.7365, 0.7488, 0.4527], ["Ge", 0.1267, 0.3635, 0.4122], ["Ge", 0.3779, 0.1101, 0.4164], ["Ge", 0.1165, 0.8849, 0.4099], ["Ge", 0.3683, 0.63, 0.4179], ["Ge", 0.6285, 0.3737, 0.4122], ["Ge", 0.8737, 0.1322, 0.4091], ["Ge", 0.6142, 0.8877, 0.4124], ["Ge", 0.8832, 0.6116, 0.4193], ["Ge", 0.0006, 0.2517, 0.3642], ["Ge", 0.252, 0.0013, 0.3656], ["Ge", 0.9958, 0.7448, 0.3692], ["Ge", 0.2512, 0.5001, 0.3696], ["Ge", 0.4943, 0.2485, 0.3691], ["Ge", 0.7488, 0.0017, 0.3668], ["Ge", 0.4935, 0.7506, 0.3685], ["Ge", 0.7536, 0.5005, 0.3679], ["Ge", 0.125, 0.125, 0.3206], ["Ge", 0.375, 0.375, 0.3206], ["Ge", 0.125, 0.625, 0.3206], ["Ge", 0.375, 0.875, 0.3206], ["Ge", 0.625, 0.125, 0.3206], ["Ge", 0.875, 0.375, 0.3206], ["Ge", 0.625, 0.625, 0.3206], ["Ge", 0.875, 0.875, 0.3206], ["Ge", 0.0, 0.0, 0.2748], ["Ge", 0.25, 0.25, 0.2748], ["Ge", 0.0, 0.5, 0.2748], ["Ge", 0.25, 0.75, 0.2748], ["Ge", 0.5, 0.0, 0.2748], ["Ge", 0.75, 0.25, 0.2748], ["Ge", 0.5, 0.5, 0.2748], ["Ge", 0.75, 0.75, 0.2748], ["Ge", 0.125, 0.375, 0.229], ["Ge", 0.375, 0.125, 0.229], ["Ge", 0.125, 0.875, 0.229], ["Ge", 0.375, 0.625, 0.229], ["Ge", 0.625, 0.375, 0.229], ["Ge", 0.875, 0.125, 0.229], ["Ge", 0.625, 0.875, 0.229], ["Ge", 0.875, 0.625, 0.229], ["Ge", 0.0, 0.25, 0.1832], ["Ge", 0.25, 0.0, 0.1832], ["Ge", 0.0, 0.75, 0.1832], ["Ge", 0.25, 0.5, 0.1832], ["Ge", 0.5, 0.25, 0.1832], ["Ge", 0.75, 0.0, 0.1832], ["Ge", 0.5, 0.75, 0.1832], ["Ge", 0.75, 0.5, 0.1832], ["Ge", 0.125, 0.125, 0.1374], ["Ge", 0.375, 0.375, 0.1374], ["Ge", 0.125, 0.625, 0.1374], ["Ge", 0.375, 0.875, 0.1374], ["Ge", 0.625, 0.125, 0.1374], ["Ge", 0.875, 0.375, 0.1374], ["Ge", 0.625, 0.625, 0.1374], ["Ge", 0.875, 0.875, 0.1374], ["Ge", 0.9998, 0.0059, 0.0915], ["Ge", 0.2522, 0.2471, 0.0885], ["Ge", 0.0012, 0.5014, 0.0914], ["Ge", 0.2532, 0.7515, 0.0887], ["Ge", 0.4939, 0.0078, 0.0867], ["Ge", 0.7517, 0.2514, 0.0882], ["Ge", 0.5008, 0.5066, 0.0888], ["Ge", 0.747, 0.7532, 0.092], ["Ge", 0.1298, 0.3822, 0.0459], ["Ge", 0.3648, 0.1266, 0.0339], ["Ge", 0.1304, 0.8881, 0.0466], ["Ge", 0.3796, 0.6342, 0.0388], ["Ge", 0.6382, 0.3929, 0.0423], ["Ge", 0.8952, 0.1398, 0.0423], ["Ge", 0.634, 0.8855, 0.0446], ["Ge", 0.8769, 0.6315, 0.0485], ["Ge", 0.0053, 0.2873, 0.9895], ["Ge", 0.2226, 0.9922, 0.9838], ["Ge", 0.9975, 0.7646, 0.0072], ["Ge", 0.2643, 0.4886, 0.9945], ["Ge", 0.4852, 0.2907, 0.9999], ["Ge", 0.7931, 0.9821, 0.001], ["Ge", 0.5335, 0.7469, 0.9959], ["Ge", 0.7775, 0.5207, 0.9919], ["O", 0.9708, 0.9778, 0.5042], ["Sc", 0.6324, 0.1519, 0.5456], ["Al", 0.6792, 0.1688, 0.6852], ["O", 0.2134, 0.5091, 0.9398], ["Al", 0.813, 0.9782, 0.5156], ["O", 0.8287, 0.4939, 0.6414], ["O", 0.0998, 0.2915, 0.7961], ["O", 0.0654, 0.8224, 0.7176], ["O", 0.8612, 0.4054, 0.7199], ["O", 0.2358, 0.9868, 0.5513], ["O", 0.5615, 0.7414, 0.8289], ["O", 0.4883, 0.1125, 0.5892], ["O", 0.8987, 0.6634, 0.74], ["Sc", 0.6004, 0.5681, 0.8165], ["Sc", 0.3855, 0.7963, 0.6655], ["O", 0.6886, 0.0533, 0.6481], ["Sc", 0.7192, 0.8165, 0.8186], ["O", 0.2272, 0.4598, 0.8407], ["Sc", 0.3549, 0.8329, 0.5492], ["Sc", 0.6712, 0.6785, 0.9149], ["O", 0.4878, 0.4669, 0.5081], ["O", 0.8197, 0.1747, 0.711], ["Sc", 0.2639, 0.6537, 0.8133], ["O", 0.6044, 0.9648, 0.8114], ["O", 0.0328, 0.4941, 0.7786], ["O", 0.6812, 0.814, 0.596], ["O", 0.1409, 0.2635, 0.956], ["O", 0.7809, 0.6395, 0.8193], ["Sc", 0.9585, 0.711, 0.8333], ["O", 0.4011, 0.8786, 0.6073], ["Sc", 0.201, 0.239, 0.647], ["O", 0.7521, 0.022, 0.5651], ["O", 0.8961, 0.867, 0.9792], ["O", 0.3167, 0.8901, 0.9579], ["O", 0.3422, 0.6289, 0.6414], ["O", 0.0079, 0.5569, 0.8669], ["O", 0.9408, 0.0494, 0.8769], ["Sc", 0.2076, 0.9074, 0.7514], ["Sc", 0.0984, 0.905, 0.6535], ["Sc", 0.3908, 0.3809, 0.819], ["O", 0.3226, 0.8145, 0.7872], ["Sc", 0.9138, 0.2673, 0.7626], ["O", 0.797, 0.7781, 0.667], ["Sc", 0.6189, 0.7356, 0.5423], ["O", 0.6159, 0.3071, 0.6728], ["Sc", 0.5696, 0.3908, 0.8974], ["Sc", 0.7494, 0.6464, 0.6231], ["O", 0.577, 0.1298, 0.7294], ["O", 0.5261, 0.8926, 0.5272], ["O", 0.6286, 0.6015, 0.6645], ["O", 0.0789, 0.2987, 0.7015], ["O", 0.2255, 0.1749, 0.876], ["Sc", 0.8934, 0.3973, 0.9124], ["Sc", 0.3377, 0.1287, 0.5503], ["Sc", 0.6168, 0.4312, 0.5524], ["O", 0.0263, 0.8053, 0.8848], ["O", 0.2575, 0.8891, 0.6896], ["O", 0.1911, 0.7668, 0.5135], ["O", 0.2398, 0.5709, 0.7455], ["O", 0.156, 0.7834, 0.6065], ["O", 0.3768, 0.3869, 0.9756], ["Sc", 0.7134, 0.2668, 0.8319], ["Sc", 0.1876, 0.8979, 0.8789], ["O", 0.8054, 0.1356, 0.7983], ["O", 0.1043, 0.7179, 0.798], ["O", 0.1395, 0.9841, 0.8231], ["Sc", 0.5593, 0.9528, 0.6138], ["Sc", 0.4852, 0.2801, 0.623], ["O", 0.7161, 0.8605, 0.7473], ["O", 0.9726, 0.9147, 0.5965], ["O", 0.592, 0.1698, 0.8659], ["O", 0.5798, 0.5589, 0.885], ["Sc", 0.1732, 0.3778, 0.5575], ["O", 0.0705, 0.6946, 0.9658], ["O", 0.6225, 0.6525, 0.4755], ["O", 0.8932, 0.3264, 0.4759], ["O", 0.2311, 0.2416, 0.5106], ["O", 0.6568, 0.5293, 0.7509], ["O", 0.7435, 0.3193, 0.8926], ["O", 0.8915, 0.8667, 0.8024], ["Sc", 0.1747, 0.6174, 0.6236], ["Sc", 0.2296, 0.3526, 0.9056], ["Sc", 0.4567, 0.8742, 0.8206], ["O", 0.7419, 0.0942, 0.4858], ["Sc", 0.8823, 0.8306, 0.7209], ["O", 0.4752, 0.1099, 0.5031], ["O", 0.0868, 0.3629, 0.6153], ["Sc", 0.893, 0.9079, 0.9118], ["O", 0.6354, 0.2838, 0.5862], ["Sc", 0.4029, 0.188, 0.7352], ["O", 0.3549, 0.8874, 0.4765], ["Sc", 0.0577, 0.159, 0.9081], ["O", 0.126, 0.0043, 0.9366], ["O", 0.7898, 0.5454, 0.934], ["O", 0.4824, 0.4448, 0.5984], ["O", 0.4604, 0.7035, 0.7192], ["O", 0.3627, 0.2361, 0.675], ["Sc", 0.9775, 0.4274, 0.6639], ["O", 0.9233, 0.4245, 0.9785], ["O", 0.4018, 0.3316, 0.8852], ["O", 0.5446, 0.8721, 0.6716], ["O", 0.2946, 0.2601, 0.5913], ["O", 0.4497, 0.681, 0.5572], ["Sc", 0.2059, 0.1468, 0.8071], ["O", 0.6452, 0.6434, 0.9807], ["Sc", 0.9567, 0.0214, 0.8133], ["O", 0.7586, 0.0142, 0.9461], ["O", 0.579, 0.2837, 0.9534], ["O", 0.9205, 0.2262, 0.9436], ["Sc", 0.7039, 0.454, 0.6885], ["O", 0.6722, 0.3012, 0.5072], ["Sc", 0.6879, 0.0341, 0.7632], ["O", 0.4248, 0.5553, 0.7988], ["Sc", 0.8356, 0.5229, 0.7705], ["O", 0.2452, 0.7279, 0.8736], ["Al", 0.395, 0.5674, 0.5905], ["O", 0.1207, 0.0854, 0.6532], ["O", 0.0166, 0.0973, 0.7582], ["Sc", 0.4104, 0.5486, 0.7341], ["O", 0.5332, 0.8017, 0.9395], ["O", 0.0444, 0.3365, 0.8801], ["Al", 0.4403, 0.9233, 0.9269], ["Sc", 0.6265, 0.75, 0.7034], ["O", 0.0783, 0.5655, 0.6756], ["O", 0.9272, 0.9649, 0.6776], ["Sc", 0.9886, 0.1175, 0.6959], ["O", 0.2756, 0.0742, 0.7522], ["O", 0.3831, 0.1964, 0.8112], ["Sc", 0.4155, 0.1467, 0.8744], ["O", 0.3462, 0.3606, 0.7525], ["O", 0.7714, 0.8079, 0.884], ["Sc", 0.0733, 0.6489, 0.7373], ["Sc", 0.1669, 0.3968, 0.7477], ["Al", 0.0683, 0.4296, 0.8326], ["O", 0.7658, 0.8292, 0.5019], ["O", 0.2493, 0.5273, 0.5745], ["Sc", 0.0922, 0.8886, 0.5521], ["O", 0.0667, 0.4601, 0.5142], ["O", 0.3783, 0.9486, 0.8733], ["O", 0.8436, 0.3695, 0.808], ["O", 0.6975, 0.5868, 0.5638], ["Sc", 0.8139, 0.9331, 0.6239], ["Sc", 0.1215, 0.6422, 0.9094], ["O", 0.5767, 0.3863, 0.828], ["O", 0.4963, 0.065, 0.932], ["Sc", 0.6552, 0.1454, 0.9243]]}, "structure_after_r2scan": {"lattice_angstrom": [[11.361, 0.0, 0.0], [0.0, 11.361, 0.0], [0.0, 0.0, 31.01]], "sites_fractional": [["Ge", 0.0319, 0.0267, 0.4546], ["Ge", 0.1981, 0.184, 0.4596], ["Ge", 0.9969, 0.4329, 0.4695], ["Ge", 0.2567, 0.7737, 0.4597], ["Ge", 0.4925, 0.9432, 0.4796], ["Ge", 0.7633, 0.2382, 0.4655], ["Ge", 0.53, 0.5152, 0.4604], ["Ge", 0.7376, 0.7392, 0.4548], ["Ge", 0.1302, 0.3554, 0.4123], ["Ge", 0.3616, 0.1293, 0.4112], ["Ge", 0.1208, 0.8715, 0.4106], ["Ge", 0.3754, 0.6229, 0.4191], ["Ge", 0.6374, 0.3688, 0.4154], ["Ge", 0.876, 0.1256, 0.412], ["Ge", 0.6162, 0.8811, 0.4139], ["Ge", 0.8863, 0.6065, 0.4199], ["Ge", 0.9981, 0.2471, 0.3649], ["Ge", 0.2489, 0.9967, 0.3655], ["Ge", 0.994, 0.742, 0.3683], ["Ge", 0.2516, 0.4988, 0.3697], ["Ge", 0.5019, 0.2537, 0.3689], ["Ge", 0.7496, 0.0006, 0.3675], ["Ge", 0.4942, 0.7481, 0.3686], ["Ge", 0.7528, 0.4984, 0.3682], ["Ge", 0.125, 0.125, 0.3206], ["Ge", 0.375, 0.375, 0.3206], ["Ge", 0.125, 0.625, 0.3206], ["Ge", 0.375, 0.875, 0.3206], ["Ge", 0.625, 0.125, 0.3206], ["Ge", 0.875, 0.375, 0.3206], ["Ge", 0.625, 0.625, 0.3206], ["Ge", 0.875, 0.875, 0.3206], ["Ge", 0.0, 0.0, 0.2748], ["Ge", 0.25, 0.25, 0.2748], ["Ge", 0.0, 0.5, 0.2748], ["Ge", 0.25, 0.75, 0.2748], ["Ge", 0.5, 0.0, 0.2748], ["Ge", 0.75, 0.25, 0.2748], ["Ge", 0.5, 0.5, 0.2748], ["Ge", 0.75, 0.75, 0.2748], ["Ge", 0.125, 0.375, 0.229], ["Ge", 0.375, 0.125, 0.229], ["Ge", 0.125, 0.875, 0.229], ["Ge", 0.375, 0.625, 0.229], ["Ge", 0.625, 0.375, 0.229], ["Ge", 0.875, 0.125, 0.229], ["Ge", 0.625, 0.875, 0.229], ["Ge", 0.875, 0.625, 0.229], ["Ge", 0.0, 0.25, 0.1832], ["Ge", 0.25, 0.0, 0.1832], ["Ge", 0.0, 0.75, 0.1832], ["Ge", 0.25, 0.5, 0.1832], ["Ge", 0.5, 0.25, 0.1832], ["Ge", 0.75, 0.0, 0.1832], ["Ge", 0.5, 0.75, 0.1832], ["Ge", 0.75, 0.5, 0.1832], ["Ge", 0.125, 0.125, 0.1374], ["Ge", 0.375, 0.375, 0.1374], ["Ge", 0.125, 0.625, 0.1374], ["Ge", 0.375, 0.875, 0.1374], ["Ge", 0.625, 0.125, 0.1374], ["Ge", 0.875, 0.375, 0.1374], ["Ge", 0.625, 0.625, 0.1374], ["Ge", 0.875, 0.875, 0.1374], ["Ge", 0.999, 0.0045, 0.0928], ["Ge", 0.253, 0.2455, 0.0896], ["Ge", 0.0035, 0.4977, 0.0921], ["Ge", 0.2557, 0.7482, 0.09], ["Ge", 0.4952, 0.0041, 0.0877], ["Ge", 0.7529, 0.2475, 0.0896], ["Ge", 0.5018, 0.5041, 0.0892], ["Ge", 0.7481, 0.7496, 0.0924], ["Ge", 0.127, 0.3735, 0.0462], ["Ge", 0.3631, 0.1203, 0.0358], ["Ge", 0.1264, 0.8805, 0.0499], ["Ge", 0.3768, 0.6278, 0.0388], ["Ge", 0.6383, 0.3853, 0.0441], ["Ge", 0.891, 0.1315, 0.0425], ["Ge", 0.6301, 0.8767, 0.0449], ["Ge", 0.8736, 0.6212, 0.0491], ["Ge", 0.0038, 0.2718, 0.9924], ["Ge", 0.2283, 0.9747, 0.9892], ["Ge", 0.9984, 0.754, 0.0106], ["Ge", 0.2651, 0.4755, 0.9968], ["Ge", 0.4868, 0.2802, 0.0038], ["Ge", 0.791, 0.9694, 0.003], ["Ge", 0.5336, 0.7333, 0.9979], ["Ge", 0.7743, 0.5056, 0.9938], ["O", 0.9779, 0.9608, 0.5059], ["Sc", 0.639, 0.1293, 0.5462], ["Al", 0.6789, 0.1434, 0.6889], ["O", 0.2104, 0.4905, 0.9426], ["Al", 0.8194, 0.9616, 0.517], ["O", 0.8277, 0.4733, 0.6439], ["O", 0.0943, 0.276, 0.7973], ["O", 0.0609, 0.802, 0.7206], ["O", 0.8591, 0.3827, 0.7221], ["O", 0.2385, 0.963, 0.5562], ["O", 0.5589, 0.7127, 0.8365], ["O", 0.4915, 0.085, 0.5903], ["O", 0.8924, 0.6448, 0.7429], ["Sc", 0.5942, 0.5417, 0.8186], ["Sc", 0.3867, 0.7692, 0.671], ["O", 0.6882, 0.0283, 0.6517], ["Sc", 0.7143, 0.7898, 0.8219], ["O", 0.2213, 0.4393, 0.8436], ["Sc", 0.3475, 0.8001, 0.5592], ["Sc", 0.6611, 0.6551, 0.9158], ["O", 0.4944, 0.4603, 0.5104], ["O", 0.82, 0.1503, 0.7139], ["Sc", 0.2578, 0.6284, 0.8161], ["O", 0.5946, 0.9355, 0.8158], ["O", 0.0252, 0.4788, 0.7824], ["O", 0.678, 0.7948, 0.5979], ["O", 0.1402, 0.2471, 0.9584], ["O", 0.7757, 0.6146, 0.8221], ["Sc", 0.9545, 0.6871, 0.8359], ["O", 0.3985, 0.8589, 0.6144], ["Sc", 0.2032, 0.2143, 0.6487], ["O", 0.7615, 0.0016, 0.5674], ["O", 0.8963, 0.856, 0.9825], ["O", 0.3342, 0.8719, 0.9723], ["O", 0.3425, 0.5934, 0.6509], ["O", 0.0053, 0.536, 0.8701], ["O", 0.9466, 0.0229, 0.8809], ["Sc", 0.2044, 0.8811, 0.7557], ["Sc", 0.1023, 0.8812, 0.6554], ["Sc", 0.3831, 0.3573, 0.8205], ["O", 0.3203, 0.7902, 0.7923], ["Sc", 0.9078, 0.2437, 0.7645], ["O", 0.7954, 0.7562, 0.6687], ["Sc", 0.6154, 0.7105, 0.5451], ["O", 0.6166, 0.2807, 0.6756], ["Sc", 0.5614, 0.3631, 0.8995], ["Sc", 0.7471, 0.6247, 0.6253], ["O", 0.5739, 0.1072, 0.7329], ["O", 0.5045, 0.8532, 0.527], ["O", 0.6261, 0.5787, 0.6667], ["O", 0.0746, 0.2728, 0.7034], ["O", 0.2153, 0.1547, 0.8761], ["Sc", 0.8858, 0.3721, 0.9151], ["Sc", 0.3421, 0.1026, 0.5516], ["Sc", 0.6178, 0.4073, 0.5544], ["O", 0.0204, 0.7814, 0.8886], ["O", 0.2554, 0.858, 0.694], ["O", 0.2042, 0.7545, 0.5135], ["O", 0.2333, 0.5529, 0.7497], ["O", 0.1677, 0.7542, 0.6081], ["O", 0.3829, 0.3799, 0.9797], ["Sc", 0.7055, 0.2435, 0.8336], ["Sc", 0.1785, 0.8756, 0.879], ["O", 0.7968, 0.1082, 0.802], ["O", 0.1003, 0.7006, 0.8008], ["O", 0.135, 0.9592, 0.8233], ["Sc", 0.559, 0.9284, 0.6195], ["Sc", 0.4893, 0.25, 0.6249], ["O", 0.7144, 0.8366, 0.7511], ["O", 0.9787, 0.8837, 0.5987], ["O", 0.5802, 0.1506, 0.8679], ["O", 0.5729, 0.5295, 0.8877], ["Sc", 0.18, 0.3564, 0.5601], ["O", 0.075, 0.6839, 0.9701], ["O", 0.6249, 0.6431, 0.4776], ["O", 0.8889, 0.3274, 0.4817], ["O", 0.2343, 0.221, 0.5131], ["O", 0.6543, 0.5063, 0.7529], ["O", 0.7369, 0.2918, 0.8947], ["O", 0.8857, 0.8438, 0.8081], ["Sc", 0.1765, 0.588, 0.6286], ["Sc", 0.2207, 0.3356, 0.9065], ["Sc", 0.4508, 0.8429, 0.8282], ["O", 0.7494, 0.0786, 0.4889], ["Sc", 0.8785, 0.8109, 0.7217], ["O", 0.4807, 0.0834, 0.5039], ["O", 0.0919, 0.3447, 0.6179], ["Sc", 0.8853, 0.8843, 0.9146], ["O", 0.6385, 0.2576, 0.5884], ["Sc", 0.3974, 0.1644, 0.7378], ["O", 0.3448, 0.9048, 0.4657], ["Sc", 0.0588, 0.1371, 0.9119], ["O", 0.1433, 0.9842, 0.9395], ["O", 0.7813, 0.5219, 0.9358], ["O", 0.4862, 0.416, 0.6023], ["O", 0.4613, 0.6801, 0.725], ["O", 0.363, 0.2108, 0.6772], ["Sc", 0.9752, 0.4013, 0.6657], ["O", 0.917, 0.4068, 0.9811], ["O", 0.3924, 0.3075, 0.8875], ["O", 0.5453, 0.8461, 0.6769], ["O", 0.297, 0.2334, 0.5933], ["O", 0.4537, 0.6577, 0.5691], ["Sc", 0.1947, 0.1254, 0.807], ["O", 0.6449, 0.6292, 0.983], ["Sc", 0.9497, 0.9987, 0.8167], ["O", 0.7541, 0.9961, 0.9479], ["O", 0.5767, 0.2633, 0.9567], ["O", 0.9209, 0.2079, 0.9463], ["Sc", 0.7017, 0.4302, 0.6903], ["O", 0.6707, 0.2803, 0.509], ["Sc", 0.6776, 0.0066, 0.7677], ["O", 0.4193, 0.531, 0.8009], ["Sc", 0.8314, 0.5009, 0.7725], ["O", 0.2396, 0.7063, 0.8768], ["Al", 0.4003, 0.5395, 0.5992], ["O", 0.1234, 0.0604, 0.6566], ["O", 0.013, 0.0793, 0.7628], ["Sc", 0.4015, 0.5263, 0.7355], ["O", 0.5298, 0.7817, 0.941], ["O", 0.038, 0.3155, 0.8822], ["Al", 0.4352, 0.904, 0.9319], ["Sc", 0.6268, 0.7218, 0.7077], ["O", 0.0786, 0.5353, 0.6811], ["O", 0.9288, 0.9435, 0.6785], ["Sc", 0.9907, 0.0941, 0.6992], ["O", 0.2677, 0.0508, 0.7533], ["O", 0.374, 0.1739, 0.8124], ["Sc", 0.404, 0.1239, 0.8764], ["O", 0.3361, 0.3392, 0.7536], ["O", 0.7657, 0.7835, 0.8872], ["Sc", 0.0667, 0.6297, 0.7401], ["Sc", 0.1583, 0.38, 0.7485], ["Al", 0.0626, 0.4095, 0.8351], ["O", 0.7675, 0.8148, 0.5045], ["O", 0.2565, 0.5038, 0.5802], ["Sc", 0.0946, 0.8672, 0.5522], ["O", 0.0759, 0.4423, 0.5169], ["O", 0.3674, 0.9242, 0.8794], ["O", 0.8362, 0.3457, 0.8098], ["O", 0.6967, 0.5643, 0.5663], ["Sc", 0.8171, 0.9109, 0.6247], ["Sc", 0.1153, 0.6242, 0.913], ["O", 0.5684, 0.3617, 0.8294], ["O", 0.4883, 0.0471, 0.9345], ["Sc", 0.6466, 0.1241, 0.9259]]}, "definitions": "The barrier for holes is the channel's valence edge less the insulator's, and that for electrons is the insulator's conduction edge less the channel's. By our own rule, the glass's valence edge passes over one filled level for every 20 anions, which in oxides usually puts it 0.2 to 0.7 eV under the highest, and with nitrogen can put it further. Its conduction edge passes over up to as many empty levels that are spread over fewer than ten atoms.", "run_times": ["r²SCAN and HSE06 on the channel's crystal in our DFT code (8 atoms): 44 s on 16 vCPUs (Intel Xeon).", "melt, quench and vibrations of the glass with PET-MAD, 6 runs (105 atoms): 1,690 to 1,758 s each on 4 vCPUs (AMD EPYC).", "r²SCAN relaxation of the glass in our DFT code, 6 runs (105 atoms): 90 to 302 s each on 16 vCPUs (AMD EPYC, Intel Xeon).", "levels of the glass in our DFT code, once with HSE06 and twice with dielectric-dependent PBE0, 6 runs (105 atoms): 228 to 776 s each on 16 vCPUs (AMD EPYC, Intel Xeon).", "melt and quench of the insulator on the channel with PET-MAD, 10 runs (234 atoms): 548 to 1,696 s each on 16 vCPUs (AMD EPYC, Intel Xeon).", "r²SCAN relaxation of the stack in our DFT code, 10 runs (234 atoms): 271 to 875 s each on 16 vCPUs (AMD EPYC, Intel Xeon)."]}